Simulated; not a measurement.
{"formula": "InSb2Te4", "space_group": "R-3m", "property": "surface energy and work function", "of": {"face": "(1 0 -1 7)", "termination": "Te, with SbTe at 0.15 Å beneath it as cut"}, "method": {"name": "r²SCAN+rVV10 on a slab", "program": "dft", "known_error": "In our r²SCAN tests, work functions were 0.2 eV too low on average and up to 0.7 (37 faces of 16 crystals), and five elements' mean surface energies within 21% of measurement; compounds' are untested."}, "notes": ["The surface stress is rough: in our test on one face of a metal, it went from 0.8 to 1.9 N/m with the mesh and the thickness.", "Layers, chains or molecules can stay where the learned potential left them, with forces under the limit, so the outer atoms' moves are unsure.", "The cut breaks 5.7 Sb–Te (3.01 to 3.17 Å) and 2.8 In–Te (3.07 Å) bonds per nm², for the two new faces together.", "The slab is bare and stoichiometric. A learned potential (PET-OMat) chose its cut and starting positions, from which r²SCAN+rVV10 relaxed it, with its middle held. A reconstruction may have been missed, and no other thickness was tried.", "The values leave out spin–orbit coupling."], "structure": {"cell": {"a": 4.291, "c": 41.81}, "sites": [["In", "3a", 0, 0, 0], ["Sb", "6c", 0, 0, 0.4243], ["Te", "6c", 0, 0, 0.1317], ["Te", "6c", 0, 0, 0.2898]], "relaxed_in": "r²SCAN+rVV10", "starting_structure": "a calculated one from the Alexandria database", "slab": {"atoms": 28, "thickness_A": 12.6, "surface_cell": {"a": 4.29, "b": 16.55, "gamma": 97.4}}}, "values": {"surface_energy_J_per_m2": 0.35, "work_function_eV": 4.47, "tensile_surface_stress_averaged_over_directions_N_per_m": 0.1, "outer_atoms_move_out_from_slab_middle_A": {"Te": 0.0}}, "ground_state": {"method": "r²SCAN+rVV10", "program": "dft", "energy_above_hull_meV_per_atom": 37, "magnetic_order": "none"}, "run_times": {"this_property": ["The learned potential PET-OMat, first guess at the structure, which DFT may not use (7 atoms): 9 s on 4 vCPUs (AMD EPYC).", "The learned potential PET-OMat, screening and relaxations of candidate slabs, 3 runs (at most 112 atoms): from 33 s (1 face) to 2.8 min (15 faces) on 16 vCPUs, summing to 4.1 min.", "r²SCAN+rVV10 relaxation in a fixed cell (7 atoms, 81 k-points, cell with vacuum, 5 steps): 4 s on 16 vCPUs (AMD EPYC).", "r²SCAN+rVV10 single point, 2 runs (7 atoms): 7 s (169 k-points, cell with vacuum) and 2.4 min (845 k-points) on 4 vCPUs.", "r²SCAN+rVV10 relaxation in a fixed cell, 2 runs (28 atoms, cell with vacuum): 36 s (18 k-points, 8 steps) and 1.7 min (27 k-points, 7 steps) on 16 vCPUs.", "r²SCAN+rVV10 single point, 4 runs: from 35 s (7 atoms, 936 k-points) to 90 s (28 atoms, 52 k-points, cell with vacuum) on 16 vCPUs (Intel Xeon), summing to 4.5 min.", "Together these used 3.1 vCPU-hours.", "These runs were for 3 cuts of its faces together."]}}